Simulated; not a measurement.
{"formula": "K2Ca2PoO6", "space_group": "C2/m", "property": "spin–orbit splittings at the band edges", "method": {"name": "r²SCAN with spin–orbit coupling", "program": "dft", "known_error": "In our tests on 11 semiconductors with no atom heavier than tellurium, r²SCAN's split-off energies were typically 5% under the measured ones (in Carrier and Wei, arXiv:cond-mat/0403409), while its gaps are usually too narrow, and its spin splittings have had only one test against measurement (Sakano et al., arXiv:1205.3005)."}, "notes": ["The bands, and so the gap, were made self-consistent with spin–orbit coupling, with no atom moved.", "The crystal has an inversion, which with time reversal keeps every level twofold, so no band's spins are split.", "Coordinates of k are in the reciprocal axes of the conventional cell.", "The remaining notes are on the crystal's structure and ground state.", "Nearly all the compounds of Po from which the hull is built are copies of like elements' compounds, so a missing competing phase is likelier than usual."], "caution": "The crystal's structure or ground state is in some doubt; see the notes after the results.", "values": {"r²SCAN_gap_without_the_coupling_eV": 2.13, "r²SCAN_gap_with_the_coupling_eV": 2.16, "valence_top_at": "zone-boundary point k = (0, 1, 0)", "conduction_bottom_at": "Γ", "valence_spin_splitting_meV": 0, "valence_spin_splitting_coefficient_α_eV_Å": 0, "conduction_spin_splitting_meV": 0, "conduction_spin_splitting_coefficient_α_eV_Å": 0}, "structure": {"cell": {"a": 5.966, "b": 10.053, "c": 6.587, "beta": 108.15}, "sites": [["K", "4g", 0, 0.1742, 0], ["Ca", "4h", 0, 0.3365, 0.5], ["Po", "2c", 0, 0, 0.5], ["O", "4i", 0.2259, 0, 0.3183], ["O", "8j", 0.2065, 0.1507, 0.6797]], "relaxed_in": "r²SCAN", "starting_structure": "a guess, made by putting other elements into another crystal's structure, with its cell estimated from like compounds, by learned potentials and a fit to DFT's volumes"}, "ground_state": {"method": "r²SCAN", "program": "dft", "energy_above_hull_meV_per_atom": 0, "magnetic_order": "none"}, "notes_on_the_results": {"notes": ["Without the coupling, neither edge is a threefold level that lies clear of the other bands, so no split-off energy is given.", "The remaining notes are on the crystal's structure and ground state.", "Spin–orbit coupling narrows the gap in r²SCAN little, if at all. In our tests on such compounds of Pb, Bi or Po, that gap was typically 20 to 30% narrower than HSE06's, which may itself be too wide."]}, "run_times": {"this_property": ["r²SCAN+SOC single point with band energies (11 atoms, 48 k-points, with a search for the band edges over many further k-points): 2.9 min on 16 vCPUs (Intel Xeon)."]}}